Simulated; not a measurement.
{"formula": "Na6(SO4)2IF", "space_group": "Fm-3m", "property": "orbital make-up of the electronic states", "method": {"name": "r²SCAN, with Löwdin's projections of the states", "program": "our DFT code", "known_error": "In our tests on 61 crystals, our DFT code and VASP agreed within 0.05 eV on a centre and 1 point on a share nine times in ten, but another choice of orbitals often changes a share by 10 to 60% of itself, and typically moves a centre by 0.1 eV, or by 0.3 for an early metal's d and 0.7 for a metal's p."}, "notes": ["Our DFT code projects the states on free atoms' orbitals, made orthogonal by Löwdin's method, and our own script averages over energy, so counts and shares are approximate.", "A shell's centre is the mean energy of the middle 80% of its filled states, over all its element's atoms, and its marks are the means around their 10% and 90% points. Its count includes its share of the bonds, so a formally empty shell has one too.", "What a shell has below the lowest energy that is counted, as in the 2s bands of N, O and F, is left out, so its count can be short.", "Energies are from the valence-band top, and states are counted down to −12 eV. A shell may have gaps between its marks, so its centre is a mean and needn't be a level. Weight in a distant band can pull a mark far out, and the centre too.", "The shares of the highest filled and the lowest empty state are means over any states that are degenerate with them. Those within 0.3 eV can differ, since a flatter band nearby can outweigh that state.", "These states are calculated without spin–orbit coupling, which would split I 5p.", "The remaining notes are on the crystal's structure and ground state.", "The gap in r²SCAN is typically 20 to 30% too narrow, by our tests."], "caution": "Some of these results are doubtful; see the notes after them.", "values": {"filled_shells": {"S 3p": {"electrons_per_atom": 1.2, "centre_eV": -5.76, "lower_mark_eV": -6.0, "upper_mark_eV": -4.0}, "I 5p": {"electrons_per_atom": 5.7, "centre_eV": -0.75, "lower_mark_eV": -1.2, "upper_mark_eV": -0.6}, "O 2p": {"electrons_per_atom": 5.0, "centre_eV": -2.4, "lower_mark_eV": -6.2, "upper_mark_eV": -0.1}, "F 2p": {"electrons_per_atom": 5.8, "centre_eV": -2.63, "lower_mark_eV": -3.0, "upper_mark_eV": -2.1}}, "shares_within_0.3_eV_of_the_valence_band_top_percent": {"O 2p": 97, "I 5p": 2, "the rest": 1}, "shares_within_0.3_eV_of_the_conduction_band_bottom_percent": {"O 2p": 1, "the rest": 98}, "shares_of_the_highest_filled_state_percent": {"O 2p": 99, "the rest": 1}, "shares_of_the_lowest_empty_state_percent": {"the rest": 100}}, "structure": {"cell": {"a": 10.236}, "sites": [["Na", "24e", 0.2864, 0, 0], ["S", "8c", 0.25, 0.25, 0.25], ["I", "4a", 0, 0, 0], ["O", "32f", 0.3339, 0.3339, 0.3339], ["F", "4b", 0.5, 0.5, 0.5]], "relaxed_in": "r²SCAN", "starting_structure": "a calculated one from the Open Quantum Materials Database"}, "ground_state": {"method": "r²SCAN", "program": "our DFT code", "energy_above_hull_meV_per_atom": 16, "magnetic_order": "none"}, "notes_on_the_results": {"notes": ["The rest of the states lies in shells that aren't named, such as most elements' outer s, or in no orbital, as between the atoms. At the conduction-band bottom it is so large that the named shells are a poor description. Most metals' empty p shells aren't projected on, so their neighbours' counts and shares take in part of that weight."]}, "run_times": {"this_property": ["Our DFT code, r²SCAN single point with density of states (18 atoms, 5×5×5 k-mesh, 10×10×10 k-mesh for the density of states): 11 s on 16 vCPUs (Intel Xeon)."]}}